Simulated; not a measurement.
{"formula": "Nb3Se5Cl7", "space_group": "P2_1/m", "property": "relaxed structure and ground state", "method": {"name": "r²SCANh", "program": "dft", "in_general": "The crystal is relaxed with density functional theory in a plane-wave PAW code, using r²SCANh, a hybrid of r²SCAN with a tenth of exact exchange, with spin. DFT starts from a learned potential's guess (PET-MAD or PET-OMat) where that lies near the starting structure, and from the starting structure too where the guess goes far. A few collinear magnetic orders are tried wherever a moment survives, and the relaxation keeps the starting symmetry unless such an order lowers it. All this is at 0 K, for perfectly ordered crystals, without zero-point energy, spin–orbit coupling, a Hubbard U or long-range dispersion forces. Here r²SCAN relaxes each crystal first and searches its magnetic orders. r²SCANh then relaxes it again on a coarser k-mesh, and its energy is corrected to the usual mesh by the change that r²SCAN shows between the two. That leaves an error of about 2 meV per atom in an insulator, and up to 20 in a metal. Where both functionals give a crystal no moments and a gap of over 0.15 eV, and r²SCAN shows that the coarser mesh displaces its structure, that is corrected in the same way."}, "structure": {"cell": {"a": 8.121, "b": 12.685, "c": 8.303, "beta": 108.42}, "sites": [["Nb", "2e", 0.1008, 0.25, 0.023], ["Nb", "4f", 0.4751, 0.1089, 0.4413], ["Se", "2e", 0.0737, 0.25, 0.7436], ["Se", "4f", 0.2254, 0.5305, 0.3797], ["Se", "4f", 0.3323, 0.0259, 0.6548], ["Cl", "2e", 0.2239, 0.25, 0.3774], ["Cl", "2e", 0.5588, 0.25, 0.6796], ["Cl", "2e", 0.6557, 0.25, 0.3526], ["Cl", "4f", 0.0884, 0.6184, 0.9541], ["Cl", "4f", 0.3434, 0.1168, 0.1062]], "relaxed_in": "r²SCANh", "starting_structure": "a measured one from the Crystallography Open Database", "before_relaxation": {"space_group": "P2_1/m", "cell": {"a": 7.599, "b": 12.675, "c": 8.051, "beta": 106.27}, "sites": [["Nb", "2e", 0.0939, 0.25, 0.0223], ["Nb", "4f", 0.4767, 0.11, 0.4392], ["Se", "2e", 0.0697, 0.25, 0.7369], ["Se", "4f", 0.213, 0.5303, 0.3756], ["Se", "4f", 0.315, 0.0265, 0.657], ["Cl", "2e", 0.2108, 0.25, 0.375], ["Cl", "2e", 0.5545, 0.25, 0.6819], ["Cl", "2e", 0.6762, 0.25, 0.3532], ["Cl", "4f", 0.1094, 0.6164, 0.9596], ["Cl", "4f", 0.354, 0.1182, 0.0983]]}}, "values": {"volume_Å3_per_atom": 27.05, "density_g_per_cm3": 3.77, "formation_energy_eV_per_atom": -1.23, "band_gap_eV": 2.08, "least_direct_gap_eV": 2.1, "magnetic_order": "none"}, "measured": ["Measured at an unlisted temperature: a = 7.599 Å, b = 12.675 Å, c = 8.051 Å and β = 106.27° (Rijnsdorp and Jellinek, Journal of Solid State Chemistry 28, 149, 1979; COD 1525157). The relaxed volume is 9.0% larger. In the measured cell, the relaxed fractional coordinates put every atom within 0.16 Å of its measured place."], "notes_on_the_results": {"notes": ["Relaxed Nb₃Se₅Cl₇: space group P2_1/m, 30 atoms in the primitive cell, 27.05 Å³ per atom, 3.77 g/cm³", "Neighbours: Nb1 has 1 Se at 2.26 Å and 5 Cl (2 at 2.32, 2 at 2.52 and 1 at 2.79 Å) [NbSeCl₅ octahedron, uneven bonds, angles 74 to 103°]. Nb2 has 4 Cl at 2.57 to 2.65 Å, 4 Se (2 at 2.61, 1 at 2.62 and 1 at 2.63 Å) and 1 Nb at 2.92 Å. Se1 has 1 Nb at 2.26 Å. Se2 and Se3 have 1 Se at 2.29 Å and 2 Nb at 2.61 to 2.63 Å. Cl1 has 3 Nb (2 at 2.64 and 1 at 2.79 Å). Cl2, Cl3 and Cl5 have 2 Nb at 2.52 to 2.65 Å (87 to 110° apart). Cl4 has 1 Nb at 2.32 Å.", "The strongest bonds, judged by their lengths, form chains, and the shortest contact between those is Cl–Cl at 3.51 Å.", "Formation energy: −1.230 eV per atom, from bcc Nb (space group Im-3m), trigonal Se (space group P3_121) and Cl₂ molecules.", "Magnetism: no moments.", "r²SCAN had relaxed the crystal to 27.01 Å³ per atom.", "Band gap (r²SCANh): 2.08 eV, indirect, from the zone-boundary point k = (0.5, 0, 0) to the zone-boundary point k = (0, 0, 0.5). The least direct gap is 2.10 eV, at the zone-boundary point k = (0.5, 0, −0.5). On this structure r²SCAN's gap is 1.40 eV, and its least direct gap is 1.42 eV. Here k is in the reciprocal axes of the conventional cell."]}, "run_times": {"this_calculation": ["r²SCAN single point, 2 runs (30 atoms): 11 s (12 k-points, spin-polarised) and 97 s (64 k-points) on 16 vCPUs.", "r²SCAN single point (30 atoms, 8 k-points): 14 s on 4 vCPUs (AMD EPYC).", "r²SCAN relaxation, 2 runs (30 atoms): 45 s (48 k-points, 2 steps) and 1.8 min (12 k-points, 10 steps) on 16 vCPUs (Intel Xeon).", "r²SCANh relaxation (30 atoms, 8 k-points, 8 steps): 3.7 min on 32 vCPUs (Intel Xeon).", "r²SCAN single point with band energies, 3 runs (30 atoms, 12 k-points): from 20 s (bands at 57 k-points) to 23 s (bands at 40 k-points) on 16 vCPUs (AMD EPYC), summing to 66 s.", "r²SCANh single point with band energies (30 atoms, 12 k-points, bands at 5 k-points): 51 s on 32 vCPUs (AMD EPYC).", "Together these used 3.9 vCPU-hours."]}}